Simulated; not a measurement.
{"formula": "La3Pd3Al8", "space_group": "Immm", "property": "optical response and colour of a metal", "method": {"name": "r²SCAN", "program": "dft", "known_error": "In our tests on 21 metals, its reflectance near 633 nm missed the measured one by 4 percentage points in the median, but by 19 to 28 in copper, TiN and AuAl₂, and in an earlier test by 38 in VN."}, "notes": ["The spectrum is that of independent particles, without local fields or spin–orbit coupling. The free electrons' damping isn't calculated, but taken as 0.1 eV. The transitions between bands are smeared by 0.1 eV, and their lifetimes, which would smooth peaks and dips, are left out.", "A reflectance is a flat surface's at normal incidence, and the colour is that of its mirror reflection in daylight. They and ε are means over polarisations. The film is free-standing and has that mean ε, and the sunlight is AM1.5G. The sphere is far smaller than the wavelength, and a value for a range is a mean over photon energy.", "r²SCAN misplaces the f levels of La, so the transitions from or to them are unreliable.", "The lowest plasmon is taken as the first energy at which ε₁ rises through zero with an ε₂ under 2, or under 5 if that zero is sharp. The strongest peak of energy loss can lie far higher. Over 8 eV ε₁ often grazes zero, so the plasmon can be many eV wide, and another zero could have counted. Its energy hasn't been tested against measurement."], "structure": {"cell": {"a": 4.438, "b": 10.199, "c": 12.549}, "sites": [["La", "2a", 0, 0, 0], ["La", "4i", 0, 0, 0.3158], ["Pd", "2d", 0.5, 0, 0.5], ["Pd", "4h", 0, 0.22, 0.5], ["Al", "8l", 0, 0.2815, 0.1181], ["Al", "8l", 0, 0.361, 0.3322]], "relaxed_in": "r²SCAN", "starting_structure": "a calculated one from the Alexandria database"}, "values": {"unscreened_plasma_energy_of_free_electrons_eV": 2.53, "least_unscreened_plasma_energy_over_polarisations_eV": 2.18, "polarisation_of_plasmon_and_onset": "along a", "lowest_plasmon_eV": 13.44, "interband_onset_eV": null, "reflectance_percent": {"450 nm": 60, "550 nm": 58, "633 nm": 59, "650 nm": 59}, "permittivity_at_633_nm": {"ε1": -2.1, "ε2": 27}, "interband_ε2": {"0.5 eV": 39, "0.75 eV": 40, "1 eV": 38, "1.25 eV": 36, "1.5 eV": 34, "2 eV": 26, "3 eV": 12, "5 eV": 8.1}, "plasmonic_quality_−ε1/ε2_at_633_nm": 0.08, "colour_CIELAB": {"L*": 81, "a*": 1, "b*": -1, "C*": 1}, "sunlight_absorbed_by_an_opaque_piece_percent": 41, "daylight_through_a_10_nm_film_percent": 19, "width_of_hyperbolic_range_eV": 0.0, "absorption_of_a_small_sphere_in_water_um2_per_um3": {"400 to 700 nm": 14, "700 to 1350 nm": 3.9}, "mean_interband_ε2_from_800_to_2500_nm": 38}, "ground_state": {"method": "r²SCAN", "program": "dft", "energy_above_hull_meV_per_atom": 68, "magnetic_order": "none"}, "notes_on_the_results": {"notes": ["The free electrons' plasma energy is 2.53 eV (3.0 along a, 2.4 along b and 2.2 along c). The plasmon is given for light polarised along a, where the crystal conducts best. That polarisation's ε₁ first rises through zero at 0.62 eV, but with an ε₂ of 38 that is too damped to count as a plasmon. The lowest zero that is sharp, or has little loss, is the plasmon at 13.44 eV.", "For light polarised along a, the ε₂ of the transitions between bands is already over 1 at 0.3 eV, the lowest energy that is looked at, so no onset is given. A clear window, in which it stays under 1 just above the plasmon, is looked for only where the plasmon lies under 5 eV.", "At 633 nm, depending on the polarisation, it reflects 60% along a, 56% along b and 62% along c, a contrast of 5 points by the unrounded values.", "The absorption of a small sphere of it in water has no strong, clear peak between 0.5 and 5 eV, but rises to 64 μm² per μm³ by 5 eV. The sphere's plasmon needs ε₁ near −3.5 and a small ε₂.", "From 1.57 eV to 1.94 eV, ε₁ is negative for one polarisation and positive for another, and that is the widest of several such stretches. But to count as hyperbolic it has to be larger in size than ε₂ in both, and no such range is 0.05 eV wide. Within that stretch it comes nearest at 1.68 eV, where ε is −1.3 + 30i along a, 1.2 + 26i along b and 2.8 + 33i along c."]}, "run_times": {"this_property": ["r²SCAN single point with independent-particle optics (14 atoms, 288 k-points, 144-point k-mesh for the optics, 190 bands, k·p interpolation between the k-points): 47 s on 16 vCPUs (AMD EPYC)."]}}